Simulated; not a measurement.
{"formula": "Ta2O5", "space_group": "C2/c", "property": "point defect", "of": {"defect": "Si on Ta's site"}, "method": {"name": "HSE06 supercell at one k-point, with the atoms relaxed from where r²SCAN left them after a search in PBEsol, and corrected for its size, with r²SCAN's changes of energy in a larger supercell of 168 atoms", "program": "VASP 6.6.1, with our DFT code for the band gap and the permittivities, and pydefect 0.10.1 for the correction", "known_error": "Only two deep acceptors' levels were checked, which were 0.06 and 0.13 eV deeper than measured; those tests had no larger supercell and no relaxation in the hybrid. This method failed a later check on impurities of many sorts, though it would have passed without the cases in Ge. It missed 11 of 52 measured levels, and we allowed at most a fifth. With each missed one put at a band edge, it was off by 17% of the gap on average, and a guess of mid-gap by 24%. That leaves out 54 more, which it hadn't settled or hadn't been run for. Of the 33 in hosts other than Ge it missed 2, and was off by 9%, against that guess's 24%."}, "notes": ["Charges from +3 to −1 were calculated, in a supercell of 70 atoms whose images lie 9.7 Å apart. There, at one mean-value k-point, away from Γ, VASP relaxed 57 defect structures with PBEsol, and then, with r²SCAN, the best at each charge that the defect held. A relaxation stops, often at its first step in the second functional, once it is predicted to gain under 4 meV more in the first or 8 meV in the second, and that gain is counted. One that runs out of steps may have up to 50 meV left. The size correction (after Kumagai and Oba) uses a static permittivity of 20 to 47 by axis.", "Each charge's spin was chosen at a k-point that splits degenerate levels, and in PBEsol unless another came close there, so a higher one may be the true one. Only the nearest neighbours are listed, so longer bonds may be left out.", "In such a compound of Ta, HSE06's gap may be too wide as well as too narrow, and the levels' depths err with it.", "The remaining notes are on the crystal's structure and ground state.", "In a wide-gap oxide of Ti, V, Nb, Ta, Mo or W, the gap in r²SCAN is typically 0 to 15% below the measured edge of absorption, by our tests."], "structure": {"cell": {"a": 12.82, "b": 4.867, "c": 5.534, "beta": 103.83}, "sites": [["Ta", "8f", 0.1403, 0.2463, 0.2653], ["O", "4e", 0, 0.1032, 0.25], ["O", "8f", 0.1103, 0.4452, 0.975], ["O", "8f", 0.2049, 0.0707, 0.6276]], "relaxed_in": "r²SCAN", "starting_structure": "a calculated one from the Open Quantum Materials Database"}, "values": {"host_band_gap_eV": 4.7, "stable_charges": [3, -1], "transition_levels": [{"charges": "+3/-1", "above_valence_band_eV": 1.6, "below_conduction_band_eV": 3.1}]}, "ground_state": {"method": "r²SCAN", "program": "our DFT code", "energy_above_hull_meV_per_atom": 0, "magnetic_order": "none"}, "notes_on_the_results": {"notes": ["VASP then relaxed the perfect cell and six of the defect's structures in HSE06, on the same lattice. The perfect cell's atoms moved by up to 0.04 Å, which gained 0.08 eV, and the defect's structures were given the same moves beforehand. The valence-band top is the perfect cell's highest level, moved by r²SCAN's step from its k-point to the true top. The gap of 4.70 eV is HSE06's by our DFT code on r²SCAN's structure, plus the 0.01 eV by which relaxing widened it at the cell's k-point. These values leave out spin–orbit coupling, which narrows the ground state's gap by 0.04 eV.", "With r²SCAN, VASP also relaxed the states that are stable or nearly so in a larger supercell, of 168 atoms whose images lie 12.8 Å apart, and corrected them likewise. That changed their energies by +0.32 eV at +3, +0.25 eV at +2, 0.00 eV at +1, −0.03 eV at 0 and +0.02 eV at −1. HSE06 wasn't run in that cell, and its energies at those charges are given the same changes.", "As the Fermi level rises through the gap, the defect's charge goes from +3 to −1. (+3/−1) lies 1.60 eV above the valence-band top and 3.10 eV below the conduction-band bottom. It takes more than one electron at once (negative U), and there the charge +2 lies 0.71 eV higher, +1 lies 0.79 eV higher and 0 lies 0.53 eV higher.", "Counting from the valence-band top, the study from r²SCAN's energies, in HSE06's gap of 4.69 eV on r²SCAN's structure, has (+3/−1) at 1.44 eV.", "At a charge of −1, it has 6 O at 1.73 to 1.91 Å, where Ta had 6 O at 1.83 to 2.15 Å. At a charge of +3, with two unpaired electrons and 96% of the atoms' spin on two O, it has 4 O at 1.62 to 1.67 Å, where Ta had 6 O at 1.83 to 2.15 Å (of which 3 O are now 2.79 to 3.48 Å away), and lies 1.6 Å off the site, and one O atom has moved 1.4 Å off its site, and two O have formed a bond of 1.21 Å.", "At a charge of +1 it can rearrange, but the best such structure that was found misses being stable by 0.79 eV where it comes nearest: it has 6 O at 1.67 to 2.03 Å, where Ta had 6 O at 1.83 to 2.15 Å, and lies 0.4 Å off the site, and one O atom has moved 0.9 Å towards the defect's site, and two O have formed a bond of 1.52 Å.", "The defect's own relaxation in HSE06 gained 0.17 eV at +3, 0.06 eV at +2, 0.04 eV at +1, 0.24 eV at 0 and 0.01 eV at −1.", "The functionals r²SCAN and HSE06 agree that this defect can turn positive (a donor level) or negative (an acceptor level), and that it is stable at a charge of +3 and −1. A level counts here however deep it is, and needn't dope the crystal. The one level that can be compared is (+3/−1): r²SCAN and HSE06 put it 31% and 34% of the way up their gaps, and differ by 3% of the gap. These results aren't independent: the hybrid starts from r²SCAN's structures and spins and tries no other charge, and r²SCAN takes HSE06's band edges. The defect wasn't calculated in DD-RSH-CAM.", "Across a series of dopants on Ta's site in this crystal, r²SCAN, HSE06 and DD-RSH-CAM mostly agree on the trend of the levels that all three give as values. Among 12 dopants, 37 pairs of those levels have the same charges and lie at least 5% of the gap apart in some functional, and all three put 31 of these pairs in the same order. That leaves out any level that one of them doesn't settle, on which they may agree less. On whether a dopant can turn positive, negative, both or neither anywhere in the gap, they agree for 11 of the 12 whose stable charges all three give."]}, "run_times": {"this_property": ["Our DFT code, r²SCAN single point (14 atoms, 60 k-points): 4 s on 4 vCPUs (AMD EPYC).", "Our DFT code, HSE06 single point with band energies (14 atoms, 36 k-points, bands at 7 k-points): 61 s on 16 vCPUs (AMD EPYC).", "Our DFT code, r²SCAN single point with band energies (14 atoms, 120 k-points, bands at 4 k-points): 8 s on 4 vCPUs (AMD EPYC).", "Our DFT code, r²SCAN DFPT Γ-point phonons, permittivity and Born charges with their ground state (14 atoms, 60 k-points, further k-points of its own for the field's response): 23 s on 16 vCPUs (AMD EPYC).", "pydefect, finite-size charge corrections, 74 runs: 2 to 4 s each on 4 vCPUs, summing to 2.9 min.", "Its runs, timed or not, include those on the perfect crystal, and the semilocal search for the defect's structures."]}}